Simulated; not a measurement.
{"formula": "Lu2Si2O7", "space_group": "C2/m", "property": "point defect", "of": {"defect": "N on O's site", "site": ["O", "2c", 0, 0, 0.5]}, "method": {"name": "HSE06 supercell at one k-point, with the atoms relaxed from where r²SCAN left them after a search in PBEsol, and corrected for its size, with r²SCAN's changes of energy in a larger supercell of 132 atoms", "program": "VASP 6.6.1, with our DFT code for the band gap and the permittivities, and pydefect 0.10.1 for the correction", "known_error": "Only two deep acceptors' levels were checked, which were 0.06 and 0.13 eV deeper than measured; those tests had no larger supercell and no relaxation in the hybrid."}, "notes": ["Each charge's spin was chosen in PBEsol, at a k-point that splits degenerate levels, so a higher one may be the true one. Only the nearest neighbours are listed, so longer bonds may be left out. An element's sites are numbered in the order in which the structure lists them.", "The remaining notes are on the crystal's structure and ground state.", "The gap in r²SCAN is typically 20 to 30% too narrow, by our tests."], "caution": "Some of these results are doubtful; see the notes after them.", "structure": {"cell": {"a": 6.758, "b": 8.831, "c": 4.727, "beta": 102.09}, "sites": [["Lu", "4g", 0, 0.3076, 0], ["Si", "4i", 0.22, 0, 0.4113], ["O", "2c", 0, 0, 0.5], ["O", "4i", 0.3846, 0, 0.7153], ["O", "8j", 0.2362, 0.1515, 0.2197]], "relaxed_in": "r²SCAN", "starting_structure": "a measured one from the Crystallography Open Database"}, "values": {"host_band_gap_eV": 6.54, "stable_charges": [1, 0, -1], "transition_levels": [{"charges": "+1/0", "above_valence_band_eV": 1.39, "below_conduction_band_eV": 5.15}, {"charges": "0/-1", "above_valence_band_eV": 2.87, "below_conduction_band_eV": 3.67}], "capture_of_a_carrier": {"charge_before": 0, "captures": "electron", "zero_phonon_line_eV": 3.67, "relaxation_energy_eV": 1.33, "mean_phonon_energy_meV": 86, "huang_rhys_factor": 15.5, "classical_barrier_to_nonradiative_capture_eV": 1.03, "emission_peak_if_radiative_eV": 2.34, "emission_width_at_300_K_eV": 0.82}}, "ground_state": {"method": "r²SCAN", "program": "our DFT code", "energy_above_hull_meV_per_atom": 0, "magnetic_order": "none"}, "notes_on_the_results": {"notes": ["Charges from +1 to −1 were calculated, in a supercell of 66 atoms whose images lie 9.5 Å apart. There, at one mean-value k-point, away from Γ, VASP relaxed 69 defect structures with PBEsol, and then, with r²SCAN, the best at each charge that the defect held. A relaxation stops, often at its first step in the second functional, once it is predicted to gain under 4 meV more in the first or 8 meV in the second, and that gain is counted. One that runs out of steps may have up to 50 meV left. The size correction (after Kumagai and Oba) uses a static permittivity of 7.8 to 9.3 by axis. Each of three sites of O had its own search through the charges. The numbers here are for the site O1, on which the defect costs least in r²SCAN, to within 0.05 eV, at a charge of 0.", "VASP then relaxed the perfect cell and three of the defect's structures in HSE06, on the same lattice. The perfect cell's atoms moved by up to 0.01 Å, which gained 0.01 eV, and the defect's structures were given the same moves beforehand. The valence-band top is the perfect cell's highest level, moved by r²SCAN's step from its k-point to the true top, and the gap of 6.5 eV is HSE06's by our DFT code.", "With r²SCAN, VASP also relaxed the states that are stable or nearly so in a larger supercell, of 132 atoms whose images lie 12.6 Å apart, and corrected them likewise. That changed their energies by +0.03 eV at +1, 0.00 eV at 0 and +0.01 eV at −1. HSE06 wasn't run in that cell, and its energies at those charges are given the same changes.", "As the Fermi level rises through the gap, the defect's charge goes from +1 to 0, then −1. (+1/0) lies 1.39 eV above the valence-band top and 5.15 eV below the conduction-band bottom. (0/−1) lies 2.87 eV above the valence-band top and 3.67 eV below the conduction-band bottom.", "Counting from the valence-band top, the study from r²SCAN's energies, in the same gap, has (+1/0) at 1.42 eV; (0/−1) at 2.87 eV.", "At a charge of −1, it has 2 Si at 1.62 Å, where O had 2 Si at 1.63 Å. At a charge of 0, with one unpaired electron and 77% of the atoms' spin on one N, it has 2 Si at 1.69 Å, where O had 2 Si at 1.63 Å. At a charge of +1, with two unpaired electrons and 78% of the atoms' spin on one N, it has 2 Si at 1.82 Å, where O had 2 Si at 1.63 Å.", "The defect's own relaxation in HSE06 gained 0.04 eV at +1, 0.02 eV at 0 and 0.00 eV at −1.", "At a charge of 0 the defect can capture an electron from the conduction-band bottom, which frees 3.67 eV. The atoms then move, by 2.5 amu^½ Å in mass-weighted distance, and give 1.33 eV to phonons, so the emission peaks at 2.34 eV. Of that relaxation, 0.45 eV is the correction for the cell's size, mostly for the ions' polarisation beyond it. The motion and its forces are only those within the cell. By the forces that set off that motion, the phonons' mean energy is 86 meV, and so the Huang–Rhys factor is 15. That makes the band 0.79 eV wide at half its height in the cold, and 0.82 eV at 300 K. The two states' parabolas cross 1.0 eV up, which is the classical barrier to capture without light. Any error in HSE06's gap passes into these energies. Stiff modes rule the phonons' mean energy, so the Huang–Rhys factor is a lower bound. In our one test, HSE06 put the emission of C in GaN 0.6 eV too low.", "The levels on the other sites are only for information, and are from r²SCAN's energies in the first supercell, counted from HSE06's valence-band top. On O3 it costs 0.27 eV more in mid-gap, and has (+3/+2) at 0.82 eV; (+2/0) at 1.57 eV; (0/−1) at 2.94 eV. On O2 it costs 0.48 eV more in mid-gap, and has (+3/+2) at 1.12 eV; (+2/+1) at 1.19 eV; (+1/0) at 1.59 eV; (0/−1) at 3.27 eV.", "HSE06 often makes so wide a gap too narrow, by a few tenths of an eV or, in the widest, by over 2 eV, so levels may lie further from one edge or both than is given, and one just inside the true gap may be missed."]}, "run_times": {"this_property": ["Our DFT code, r²SCAN single point (11 atoms, 75 k-points): 6 s on 4 vCPUs (Intel Xeon 6975P-C).", "Our DFT code, HSE06 single point with band energies (11 atoms, 36 k-points, bands at 4 k-points): 41 s on 16 vCPUs (AMD EPYC).", "Our DFT code, r²SCAN single point with band energies (11 atoms, 144 k-points, bands at 4 k-points): 12 s on 4 vCPUs (AMD EPYC).", "Our DFT code, r²SCAN DFPT Γ-point phonons, permittivity and Born charges with their ground state (11 atoms, 75 k-points, further k-points of its own for the field's response): 27 s on 16 vCPUs (AMD EPYC).", "pydefect, finite-size charge corrections, 76 runs: 2 to 4 s each on 4 vCPUs, summing to 3.0 min.", "Its runs, timed or not, include those on the perfect crystal, and the semilocal search for the defect's structures."]}}